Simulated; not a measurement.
{"formula": "Sc3CoGa5", "space_group": "P-62m", "property": "dilute substitutional solute", "of": {"solute": "Zr"}, "method": {"name": "r²SCAN supercell, relaxed in a fixed cell and corrected for its strain", "program": "dft", "known_error": "In pure non-magnetic metals, plain r²SCAN missed 22 measured heats of solution by 0.13 eV on average and up to 0.5, 32 changes of volume by 0.6 Å³ and up to 3.8, with transition metals' the worst, and 18 bindings with a vacancy by 0.07 eV and up to 0.2, and all three heats at saturation were 0.3 to 0.7 eV too high; no compound was checked."}, "notes": ["One atom of Zr took the place of one of Sc or Ga or Co in a supercell of 54 atoms that repeats every 10.4 Å, and the atoms were relaxed in the fixed cell. Each of four unlike sites was calculated.", "An element's sites are numbered in the order in which the structure lists them."], "caution": "The crystal's structure or ground state is in some doubt; see the notes after the results.", "values": {"replaces": "Sc", "heat_of_solution_from_its_element_eV": -1.48, "chemical_potential_of_the_replaced_atom_for_that_heat_from_its_element_eV": -1.4, "heat_of_solution_at_saturation_eV": -0.17, "change_of_volume_Å3_per_solute_atom": -0.3}, "structure": {"cell": {"a": 6.574, "c": 4.014}, "sites": [["Sc", "3f", 0.403, 0, 0], ["Co", "1a", 0, 0, 0], ["Ga", "2d", "1/3", "2/3", 0.5], ["Ga", "3g", 0.7636, 0, 0.5]], "relaxed_in": "r²SCAN", "starting_structure": "a guess, made by putting other elements into another crystal's structure, and relaxing or resizing it with learned potentials"}, "ground_state": {"method": "r²SCAN", "program": "dft", "energy_above_hull_meV_per_atom": 0, "magnetic_order": "none"}, "notes_on_the_results": {"notes": ["Its heat of solution on Sc is −1.48 eV, counted from ω-Zr (space group P6/mmm, lower in r²SCAN than its usual form), so dissolving it gives off heat. That is for the growth of the host that favours the solute most, with a chemical potential, counted from the element at 0 K, of −1.40 eV for Sc, in equilibrium with solid ScCoGa₅ from the Materials Project. The heat would be 0.15 eV on Ga2, 1.62 eV on Co and 3.06 eV on Ga1, in the growth that favours each. So those differences needn't be site preferences. The Zr prefers the site of Sc to that of Ga2 by 2.17 eV where the host is grown poorest in Sc, the site of Sc to that of Ga2 by 0.80 eV where it is poorest in Ga, and the site of Sc to that of Ga2 by 1.23 eV where it is poorest in Co. At saturation the heat on Sc is −0.17 eV, with chemical potentials, counted from the elements at 0 K, of −1.23 eV for Zr and −1.33 eV for Sc, in equilibrium with solid Zr₃CoGa₅ (structure by analogy). That heat depends on how stable solid Zr₃CoGa₅ really is, for which only a predicted structure was used. With little or no cost even then, it may dissolve far beyond the dilute limit, or form a compound that isn't listed.", "With the Zr on Sc, relaxing moves the nearest atoms: 1 Co by 0.05 Å inwards; 10 Ga by under 0.01 Å. The Zr stays on the site, and as nearest neighbours has 1 Co at 2.60 Å and 10 Ga at 2.84 to 3.10 Å. By the cell's stress and the host's bulk modulus, each atom of Zr would shrink the crystal by 0.3 Å³, or 2% of a mean atom's volume. The Zr has next to no moment.", "On Ga2 the Zr would change the volume by +12.1 Å³, and has 2 Co at 2.46 Å and 4 Ga at 2.70 Å. On Co it would change the volume by +19.9 Å³, and has 6 Ga at 2.64 to 2.86 Å and 3 Sc at 2.96 Å. On Ga1 it would change the volume by +12.0 Å³, and has 3 Ga at 2.68 Å and 6 Sc at 2.82 to 3.07 Å.", "No site between the atoms was calculated. Each cell was relaxed again after the Zr had been pushed 0.3 Å off its place, so that no symmetry could hold it. That gained no more than 0.02 eV. A lower form may still have been missed. Zero-point motion and the entropy of vibrations are left out.", "The remaining notes are on the crystal's structure and ground state.", "Learned potentials relaxed some other structures of this formula and put them higher, and DFT didn't calculate them, so one may still be lower."]}, "run_times": {"this_property": ["Choice of a supercell: 4 s on 16 vCPUs (AMD EPYC).", "r²SCAN single point, 11 runs: from 19 s (9 atoms, 1,050 k-points) to 4.4 min (54 atoms, 175 k-points) on 16 vCPUs, summing to 23 min.", "r²SCAN relaxation in a fixed cell, 12 runs (54 atoms, 3×3×3 k-mesh): from 50 s (6 steps) to 3.3 min (7 steps) on 16 vCPUs, summing to 21 min.", "Together these used 12 vCPU-hours.", "Its runs, timed or not, include those on the perfect crystal, but not any shared ones behind its elements' energies and its competing phases."]}}